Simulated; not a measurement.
{"formula": "NaGaOSe", "space_group": "Pmc2_1", "property": "effective masses", "method": {"name": "r²SCAN without spin–orbit coupling or phonons, as the bare bands' conductivity masses, averaged over each edge's carriers at 300 K", "program": "The DFT code and BoltzTraP2 26.3.1", "known_error": "In our tests against HSE06 with spin–orbit coupling, r²SCAN's mean masses were 8% off for the electrons of 12 semiconductors and 13% off for the holes of nine, which were mostly too light."}, "notes": ["A carrier's mass is the harmonic mean over directions.", "The distance to the next band is the least at one k-point, among the states within 0.1 eV of the edge.", "Coordinates of k are in the reciprocal axes of the conventional cell.", "The remaining notes are on the crystal's structure and ground state.", "The gap in r²SCAN is typically 20 to 30% too narrow, by our tests."], "values": {"electron_mass_mₑ": 0.26, "electron_masses_by_direction_mₑ": {"along a": 0.19, "along b": 0.32, "along c": 0.34}, "electron_density_of_states_mass_mₑ": 0.27, "effective_density_of_conduction_states_at_300_K_per_cm3": 3.5e+18, "conduction_bottom_at": "Γ", "distance_to_the_next_conduction_band_eV": 1.76, "hole_mass_mₑ": 1.2, "hole_masses_by_direction_mₑ": {"along a": 0.6, "along c": 2.3, "along b": 2.9}, "hole_density_of_states_mass_mₑ": 3.1, "effective_density_of_valence_states_at_300_K_per_cm3": 1.3e+20, "valence_top_at": "zone-boundary point k = (0, 0.5, 0)", "distance_to_the_next_valence_band_eV": 0.0}, "structure": {"cell": {"a": 3.814, "b": 7.358, "c": 5.7}, "sites": [["Na", "2a", 0, 0.2226, 0], ["Ga", "2b", 0.5, 0.3855, 0.4085], ["O", "2b", 0.5, 0.4038, 0.082], ["Se", "2a", 0, 0.1982, 0.5059]], "relaxed_in": "r²SCAN", "starting_structure": "a calculated one from the Open Quantum Materials Database"}, "ground_state": {"method": "r²SCAN", "program": "dft", "energy_above_hull_meV_per_atom": 9, "magnetic_order": "none"}, "run_times": {"this_property": ["r²SCAN single point with band energies (8 atoms, 60 k-points, bands at 69 k-points): 18 s on 4 vCPUs (Intel Xeon).", "r²SCAN single point with band energies, 5 runs (8 atoms, 60 k-points): from 5 s (bands at 257 k-points) to 22 s (bands at 320 k-points) on 16 vCPUs, summing to 56 s.", "BoltzTraP2, band interpolation and Boltzmann transport (8 atoms, 5 bands, 824 irreducible k-points): 48 s on 4 vCPUs (Intel Xeon).", "Together these used 19 vCPU-minutes."]}}